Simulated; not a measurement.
{"formula": "LiHfNiAl", "space_group": "F-43m", "property": "Bader charges", "method": {"name": "r²SCAN, with Bader's analysis of the density", "program": "our DFT code", "known_error": "In our tests on over 100 crystals, our DFT code's and VASP's mean charges of an element differed by 0.01 e in the median, and by about 0.3 e at most, in perchlorates, where our DFT code's match a calculation with all the electrons."}, "notes": ["A Bader charge is not an oxidation state: in a salt it's usually smaller, and in an alloy it also counts how the atoms share the space.", "Our own script averages the atoms' charges, and gives any maximum of the density on a bond between two like atoms of a non-metal or metalloid to those atoms.", "The values leave out spin–orbit coupling.", "The remaining notes are on the crystal's structure and ground state.", "In an intermetallic compound, boride, carbide or silicide of a transition metal, the gap in r²SCAN can be too wide as well as too narrow."], "structure": {"cell": {"a": 6.08}, "sites": [["Li", "4a", 0, 0, 0], ["Hf", "4c", 0.25, 0.25, 0.25], ["Ni", "4b", 0.5, 0.5, 0.5], ["Al", "4d", 0.75, 0.75, 0.75]], "relaxed_in": "r²SCAN", "starting_structure": "a calculated one from the Alexandria database"}, "values": {"mean_charges_e": {"Li": 0.81, "Hf": 1.26, "Ni": -2.56, "Al": 0.49}, "mean_basin_volumes_Å3": {"Li": 3.0, "Hf": 15.7, "Ni": 23.7, "Al": 13.8}}, "ground_state": {"method": "r²SCAN", "program": "our DFT code", "energy_above_hull_meV_per_atom": 6, "magnetic_order": "none"}, "run_times": {"this_property": ["Our DFT code, r²SCAN single point with Bader charges (4 atoms, 9×9×9 k-mesh): 8 s on 4 vCPUs (Intel Xeon)."]}}